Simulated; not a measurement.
{"formula": "CaC2S2O6F6", "space_group": "R-3", "property": "phonon spectrum", "method": {"name": "harmonic phonons by finite displacements in r²SCAN+rVV10", "program": "The DFT code for the forces and phonopy 4.13 for the interpolation, with our own scripts for the force constants and sums", "known_error": "In our tests of r²SCAN on insulators without moments, the highest optical frequency at Γ, without any longitudinal shift, was typically 1.3% from the measured one (91 crystals) and the entropy at 298 K 1.2% (62), with nine in ten within about 6 and 4%, but one soft polar mode was 30% too low."}, "notes": ["The force constants are from frozen waves at 4 distinct wavevectors, on a superlattice that is at least 10 Å across.", "The LO–TO splitting is from Born charges and ε∞ found by perturbation theory with r²SCAN.", "The optical frequencies at Γ are without the shift of the longitudinal modes.", "The sums over the modes are given whether or not the crystal survives to each temperature, and leave out anharmonicity and thermal expansion.", "An instability between the calculated wavevectors could be missed, as could a weak one to a uniform strain.", "The Debye temperature is that of a Debye spectrum with the same mean frequency, and can lie far from the usual one, which rests on the sound waves.", "Wavevectors q are in the reciprocal axes of the conventional cell.", "The remaining notes are on the crystal's structure and ground state.", "The gap in r²SCAN+rVV10 is typically 20 to 30% too narrow, by our tests."], "caution": "Some of these results are doubtful; see the notes after them.", "structure": {"cell": {"a": 5.236, "c": 31.18}, "sites": [["Ca", "3a", 0, 0, 0], ["C", "6c", 0, 0, 0.2182], ["S", "6c", 0, 0, 0.2773], ["O", "18f", 0.0536, 0.4098, 0.3778], ["F", "18f", 0.0325, 0.254, 0.204]], "relaxed_in": "r²SCAN+rVV10", "starting_structure": "a calculated one from the Materials Cloud three-dimensional crystals database, as copied in the data set Massive Atomic Diversity"}, "values": {"has_imaginary_modes": null, "highest_frequency_cm-1": 1311, "optical_frequencies_at_gamma_cm-1": [35, 35, 51, 51, 52, 62, 98, 98, 101, 113, 175, 175, 193, 226, 226, 254, 254, 262, 335, 360, 360, 361, 361, 364, 517, 517, 517, 517, 580, 580, 581, 581, 617, 650, 767, 768, 1023, 1070, 1166, 1166, 1171, 1171, 1213, 1216, 1232, 1232, 1239, 1239], "highest_longitudinal_frequency_at_gamma_cm-1": 1311, "frequencies_at_zone_boundary_cm-1": {"q = (1/2, 0, 1/2)": [16, 32, 38, 50, 53, 55, 55, 63, 77, 85, 97, 102, 119, 173, 175, 182, 224, 230, 254, 262, 271, 326, 347, 357, 363, 364, 366, 517, 519, 520, 521, 579, 581, 583, 584, 624, 626, 767, 768, 1024, 1030, 1165, 1185, 1186, 1206, 1213, 1216, 1242, 1249, 1272, 1306], "q = (0, 0, 3/2)": [20, 20, 36, 36, 40, 49, 49, 53, 67, 86, 96, 96, 117, 176, 176, 190, 224, 224, 256, 256, 270, 332, 358, 358, 363, 363, 379, 517, 517, 517, 517, 580, 580, 580, 580, 650, 652, 767, 768, 1071, 1072, 1166, 1166, 1171, 1171, 1216, 1217, 1232, 1232, 1239, 1239], "q = (0, 1/2, 1)": [27, 35, 37, 42, 46, 55, 61, 71, 72, 85, 98, 101, 118, 172, 176, 182, 220, 232, 257, 262, 271, 324, 348, 355, 364, 364, 367, 517, 519, 519, 520, 580, 581, 583, 584, 620, 629, 768, 768, 1025, 1030, 1165, 1182, 1187, 1209, 1213, 1218, 1242, 1250, 1265, 1307]}, "dispersion_cm-1": {"(ζ, 0, 0)": {"ζ = 0": [0, 0, 0, 35, 37, 51, 51, 52, 62, 98, 98, 101, 113, 175, 191, 193, 226, 226, 254, 262, 268, 335, 360, 360, 361, 364, 368, 517, 517, 517, 522, 580, 580, 581, 584, 617, 650, 767, 768, 1023, 1070, 1166, 1171, 1171, 1174, 1213, 1216, 1232, 1239, 1239, 1311], "ζ = 3/4*": [6, 23, 38, 40, 46, 50, 56, 58, 69, 86, 100, 104, 124, 159, 178, 210, 217, 225, 256, 264, 265, 335, 341, 357, 364, 367, 370, 516, 518, 519, 521, 577, 579, 583, 585, 628, 639, 767, 768, 1029, 1043, 1164, 1177, 1180, 1196, 1212, 1216, 1236, 1244, 1262, 1296], "ζ = 3/2": [27, 35, 37, 42, 46, 55, 61, 71, 72, 85, 98, 101, 118, 172, 176, 182, 220, 232, 257, 262, 271, 324, 348, 355, 364, 364, 367, 517, 519, 519, 520, 580, 581, 583, 584, 620, 629, 768, 768, 1025, 1030, 1165, 1182, 1187, 1209, 1213, 1218, 1242, 1250, 1265, 1307]}, "(ζ, ζ, 0)": {"ζ = 0": [0, 0, 0, 35, 37, 51, 51, 52, 62, 98, 98, 101, 113, 175, 191, 193, 226, 226, 254, 262, 268, 335, 360, 360, 361, 364, 368, 517, 517, 517, 522, 580, 580, 581, 584, 617, 650, 767, 768, 1023, 1070, 1166, 1171, 1171, 1174, 1213, 1216, 1232, 1239, 1239, 1311], "ζ = 1/3*": [17, 34, 40, 48, 54, 54, 65, 66, 77, 82, 83, 119, 128, 129, 173, 214, 216, 231, 261, 263, 265, 332, 333, 360, 362, 364, 365, 517, 519, 520, 520, 578, 581, 583, 584, 623, 623, 768, 768, 1027, 1027, 1171, 1186, 1189, 1208, 1213, 1214, 1253, 1258, 1262, 1296], "ζ = 1/2": [27, 35, 37, 42, 46, 55, 61, 71, 72, 85, 98, 101, 118, 172, 176, 182, 220, 232, 257, 262, 271, 324, 348, 355, 364, 364, 367, 517, 519, 519, 520, 580, 581, 583, 584, 620, 629, 768, 768, 1025, 1030, 1165, 1182, 1187, 1209, 1213, 1218, 1242, 1250, 1265, 1307]}, "(0, 0, ζ)": {"ζ = 0": [0, 0, 0, 35, 35, 51, 51, 52, 62, 98, 98, 101, 117, 175, 175, 193, 226, 226, 254, 254, 265, 335, 360, 360, 361, 361, 378, 517, 517, 517, 517, 580, 580, 581, 581, 650, 653, 767, 768, 1070, 1073, 1166, 1166, 1171, 1171, 1216, 1218, 1232, 1232, 1239, 1239], "ζ = 3/4*": [14, 14, 28, 36, 36, 50, 50, 53, 63, 95, 97, 97, 117, 175, 175, 191, 225, 225, 255, 255, 268, 333, 359, 359, 362, 362, 379, 517, 517, 517, 517, 580, 580, 581, 581, 650, 653, 767, 768, 1071, 1072, 1166, 1166, 1171, 1171, 1216, 1217, 1232, 1232, 1239, 1239], "ζ = 3/2": [20, 20, 36, 36, 40, 49, 49, 53, 67, 86, 96, 96, 117, 176, 176, 190, 224, 224, 256, 256, 270, 332, 358, 358, 363, 363, 379, 517, 517, 517, 517, 580, 580, 580, 580, 650, 652, 767, 768, 1071, 1072, 1166, 1166, 1171, 1171, 1216, 1217, 1232, 1232, 1239, 1239]}}, "density_of_states": {"bin_width_cm-1": 100, "percent_of_modes": [21, 8, 11, 12, 0, 16, 4, 4, 0, 0, 4, 7, 12, 1]}, "mean_frequency_cm-1": 514, "mean_frequency_by_element_cm-1": {"Ca": 224, "C": 968, "S": 674, "O": 497, "F": 373}, "debye_temperature_of_the_mean_frequency_K": 985, "widest_gap_cm-1": 254, "branch_groups": [{"branches": 18, "range_cm-1": [0, 232], "kinetic_energy_percent": {"F": 44, "O": 37}}, {"branches": 3, "range_cm-1": [254, 272], "kinetic_energy_percent": {"Ca": 42, "F": 39, "O": 15}}, {"branches": 6, "range_cm-1": [324, 379], "kinetic_energy_percent": {"O": 51, "F": 34}}, {"branches": 4, "range_cm-1": [516, 522], "kinetic_energy_percent": {"F": 52, "O": 38}}, {"branches": 4, "range_cm-1": [576, 586], "kinetic_energy_percent": {"O": 40, "F": 39, "S": 15}}, {"branches": 2, "range_cm-1": [617, 653], "kinetic_energy_percent": {"S": 45, "O": 35, "F": 14}}, {"branches": 2, "range_cm-1": [766, 768], "kinetic_energy_percent": {"F": 74, "C": 10}}, {"branches": 2, "range_cm-1": [1022, 1073], "kinetic_energy_percent": {"O": 65, "C": 20, "F": 11}}, {"branches": 6, "range_cm-1": [1164, 1218], "kinetic_energy_percent": {"C": 64, "F": 20}}, {"branches": 4, "range_cm-1": [1232, 1311], "kinetic_energy_percent": {"O": 53, "S": 40}}], "zero_point_energy_meV_per_atom": 95.5, "vibrational_free_energy_meV_per_atom": {"50 K": 95, "100 K": 91, "200 K": 78, "298 K": 58, "600 K": -32, "1000 K": -202}, "vibrational_entropy_J_per_K_mol_atoms": {"50 K": 4.4, "100 K": 9.0, "200 K": 16.2, "298 K": 21.9, "600 K": 34.9, "1000 K": 46.2}, "isochoric_heat_capacity_J_per_K_mol_atoms": {"50 K": 5.1, "100 K": 8.2, "200 K": 12.8, "298 K": 15.9, "600 K": 21.0, "1000 K": 23.2}, "isochoric_specific_heat_at_298_K_J_per_g_K": 0.798, "mean_on_site_force_constant_N_per_m": {"Ca": 147, "C": 772, "S": 1260, "O": 389, "F": 281}, "rms_displacement_along_one_axis_at_298_K_Å": null, "rms_displacement_along_one_axis_at_0_K_Å": null, "rms_displacement_by_axis_at_298_K_Å": null}, "ground_state": {"method": "r²SCAN+rVV10", "program": "dft", "energy_above_hull_meV_per_atom": 152, "magnetic_order": "none"}, "notes_on_the_results": {"notes": ["No mode is imaginary at the wavevectors that were calculated. Between them the interpolation dips to 13i cm⁻¹ in a few modes, which is probably its own error. Calculated directly at q = (1/8, 1/8, 0), where it gave 12i, the lowest mode is 21 cm⁻¹.", "The mode of 16 cm⁻¹ at q = (1/2, 0, 1/2) is within the calculation's noise of zero, and so might be imaginary.", "The zone's boundary is listed only where a wave doubles the cell. The softest mode there has 74% of its kinetic energy on F and 11% on C, and moves the atoms mostly perpendicular to c. F moves furthest.", "The displacements are unsettled and may be far off, and the sums at 50 to 200 K are less sure than the rest, since they rest on the longest waves, which the interpolation makes too soft.", "The dispersion's lines are in the reciprocal axes of the conventional cell, and run from Γ up to the wave that doubles the primitive cell. A point with * is interpolated, which is least sure for the lowest branches, and can make a real mode imaginary. At ζ = 0 the longitudinal modes have their shift for that direction. Here the interpolation may well make the lowest modes too soft."]}, "run_times": {"this_property": ["r²SCAN+rVV10 single point, 108 runs: from 8 s (17 atoms, 128 k-points) to 2.1 min (136 atoms, 6 k-points) on 16 vCPUs, summing to 60 min.", "r²SCAN+rVV10 single point (17 atoms, 48 k-points): 17 s on 4 vCPUs (AMD EPYC).", "r²SCAN DFPT permittivity and Born charges with their ground state (17 atoms, 49 k-points, further k-points of its own for the field's response): 8 s on 16 vCPUs (AMD EPYC).", "phonopy, phonon spectrum and thermal properties from given force constants (17 atoms): 8 s on 4 vCPUs (AMD EPYC).", "phonopy, phonon density of states from given force constants (17 atoms): 3 s on 4 vCPUs (AMD EPYC).", "phonopy, phonon dispersion from given force constants (17 atoms): 1 s on 4 vCPUs (AMD EPYC).", "Together these used 16 vCPU-hours."]}}